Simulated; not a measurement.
{"film": "amorphous In–Ga–Zn oxide (In:Ga:Zn = 2:1:3)", "defect": "an oxygen vacancy", "method": "Plane-wave PAW DFT in VASP 6.6.1, with the potentials In_d, Ga_d_GW, Zn, O and H, at 450 eV, in a periodic amorphous cell of about 72 metal atoms, made self-consistent at the one k-point (¼, ¼, ¼). Each run begins with a rough one in PBEsol, which in a charged cell gives a BRMIX warning, as it starts from neutral atoms. Every run is a single point at a structure that r²SCAN relaxed in our DFT code, in a cell that a learned potential had quenched. A defect's structure is a minimum from a search about one site. It needn't be the lowest there, nor its charge the stable one. The cell has one defect for about 100 O, and a uniform background cancels any charge. Its O are matched to the perfect film's by the least movement, which also names any vacant site, and a distance from the defect is from the nearest of that site and its H. r²SCAN and LAK are meta-GGAs, and HSE06 is a screened hybrid. A shift is a core electron's binding energy, as XPS sees it, less its element's mean in the perfect cell. An initial-state shift has no hole, and is that of the depth of r²SCAN's 1s level, for the metals too. A shift with the hole comes from the cost in total energy of taking an electron from one atom's O 1s, In 3d, Ga 2p or Zn 2p shell and out of the cell, while the valence electrons relax, without spin, and the atoms and the other core electrons are held. That cost less the 1s level's depth is set against its mean over eight O, or two atoms of that metal, drawn at random from the perfect cell, and the difference is added to the initial-state shift. A defect's cell is aligned with the perfect one on the levels of the half of the atoms that lie furthest from the defect. The atoms described are any hydroxyl's O, the nearest metal to any H on metal and, where electrons are trapped, the nearby metal or pair of metals whose spheres gain most s electrons in r²SCAN. Beside an H, those must also match the metals that hold the electrons in our DFT code. If that leaves no O or no metal, the most changed one is added, which is that within 4 Å whose 1s level the defect moves most, up or down. In, Ga and Zn count as bonded to O within 2.65, 2.35 and 2.5 Å, and to H within 2.45, 2.2 and 2.25, and H to O within 1.3.", "film's_making": "The film is modelled by 7 cubic, periodic and stoichiometric cells of 162 atoms, with no surface and no hydrogen of their own. A learned potential cooled each from a melt, at 10 K/ps from 1,900 to 700 K, at no pressure. 3 more of this film's cells were dropped for beginning to crystallise. r²SCAN relaxed the cells to zero pressure, though a cube keeps a shear stress of about 1 GPa, and aged them: it put a vacancy (neutral, and +2) or a proton at each O, or a hydride beside each metal atom, relaxed, undid that and relaxed again, and kept any form that was over 0.04 eV lower with no O–O or metal–metal bond. A wider search can still find lower ones. A sputtered or ALD film isn't made so, and its structure may differ.", "known_errors": "An initial-state shift can have the wrong sign beside a defect: in our first 450 or so defects, r²SCAN's hole added 0.4 to 1.0 eV at a hydroxyl, and took 0.3 to 1.0 eV from a metal with trapped electrons, 0.2 ± 0.1 from a hydride's metal and 0.1 ± 0.2 from an O beside a vacancy. Beside a charged defect that was alone, with no free carriers, the shifts would be roughly 0.2 eV higher for each positive charge and lower for each negative one, which can be 100% of them, and that isn't added. The few drawn atoms leave the zero of the shifts with a hole unsure by about 0.04 eV, or 8% of a shift of 0.5 eV. In five defects' cells, a cutoff of 600 eV or four k-points moved r²SCAN's shifts by at most 0.01 eV, or 2% of their mean size. Between gases, such shifts were within about 5% of those of PySCF with all electrons, though each metal had only two or three gases. No larger cell was tried, and no second code has repeated a film.", "lab_check": "Against hydroxyls' measured O 1s shifts in eight crystalline hydroxides and oxyhydroxides, r²SCAN's were 14% (0.16 eV) off on average, mostly too small, which passes our bar of 25%. LAK's and HSE06's were 12% off. In amorphous InGaZnO₄, ZnGa₂O₄ and ZnAl₂O₄, seven separations of O 1s from a metal's line, less the same in that metal's own oxide, were 92% (0.23 eV) off in r²SCAN, which misses that bar, though the sources themselves scatter by 0.1 to 0.3 eV. The shifts of metal–metal bonds in GaSe and InSe had the right sign and were 33% too small, but are too few for a test. No shift at a vacancy or a hydride was checked.", "series": "XPS shifts: oxygen vacancies in amorphous In–Ga–Zn oxide (In:Ga:Zn = 2:1:3)", "cell": {"name": "cell 2, site 126", "atoms_with_no_defect": "In24 Ga12 Zn36 O90", "side_Å": 12.63, "film's_density_g/cm³": 6.06}, "charge": "0", "metals_about_the_vacant_site_in_the_perfect_film": "In2Zn2", "atoms_within_4_Å_of_the_defect_or_described_below,_by_their_numbers_in_this_cell,_xyz_in_Å": "the vacant site: 0.00 0.00 0.00; Zn 65: -0.80 -0.78 1.16; In 8: 0.98 -1.12 -0.72; O 151: -1.92 0.87 1.10; In 19: -0.92 2.17 -0.36; Zn 36: 1.54 0.94 1.65; O 114: 0.60 1.96 -1.78; O 81: 0.62 -0.51 2.60; O 100: 2.80 0.63 0.23; O 143: 0.20 2.40 1.65; O 77: -0.29 -0.53 -3.07; O 119: -1.71 -2.45 1.56; O 85: 2.55 -2.11 0.68; O 101: -1.98 1.77 -2.13; O 105: 2.45 -0.94 -2.18; O 153: 0.68 -3.26 -1.15; Zn 52: -1.45 2.06 2.68; Zn 55: 1.74 -2.18 2.44; Zn 57: -0.70 -3.69 0.30; In 12: -1.82 -1.83 -2.76; O 147: -2.43 -2.75 -0.99; Ga 26: 3.58 0.55 -1.64", "about_this_form": ["In r²SCAN this form's highest filled level lies 0.3 to 0.7 eV under the conduction edge. "], "atoms": [{"line": "O 1s of atom 101", "is": "the most changed O within 4 Å", "neighbours_(and_how_many_O_each_metal_has)": "In at 2.00 Å (6 O), In at 2.10 Å (6 O), In at 2.10 Å (5 O)", "from_the_defect_Å": 3.4, "in_the_perfect_film": "In at 2.03 Å (6 O), In at 2.19 Å (6 O), In at 2.20 Å (6 O), In at 2.35 Å (5 O)", "moved_from_there_Å": 0.76, "initial-state_shift_in_r²SCAN_eV": -0.57, "of_which_the_change_from_the_perfect_film_eV": -0.63, "shift_with_the_hole_eV": {"r²SCAN": -0.59, "LAK": -0.59, "HSE06": -0.58}}, {"line": "In 3d of atom 8", "is": "a metal with a share of the trapped electrons", "neighbours": "O at 2.08, 2.20 and 2.32 Å; nearest metal Zn at 2.61 Å", "from_the_defect_Å": 1.65, "in_the_perfect_film": "O at 2.01, 2.03, 2.08, 2.29 and 2.32 Å; nearest metal Zn at 3.03 Å", "moved_from_there_Å": 0.44, "s_electrons_gained_in_r²SCAN": 0.17, "initial-state_shift_in_r²SCAN_eV": -0.12, "of_which_the_change_from_the_perfect_film_eV": 0.12, "shift_with_the_hole_eV": {"r²SCAN": -0.72, "LAK": -0.77, "HSE06": -0.85}}], "other_atoms_within_4_Å": {"columns": "the atom (and its neighbours), its distance from the defect in Å, its initial-state shift in r²SCAN, and the change in that from the perfect film, in eV", "rows": ["Zn 65 (3 O, was 4 O) 1.61 0.53 0.41", "O 151 (In2Zn2) 2.38 0.21 0.26", "In 19 (5 O, was 6 O) 2.39 0.06 -0.01", "Zn 36 (4 O) 2.45 0.22 0.28", "O 114 (In2Ga) 2.71 -0.37 -0.08", "O 81 (InZn3) 2.72 0.27 0.13", "O 100 (InGaZn2) 2.88 -0.51 0.02", "O 143 (In2Zn2) 2.92 0.10 0.16", "O 77 (In2Zn, was In3Zn) 3.13 -0.30 -0.12", "O 119 (InZn3) 3.37 -0.55 -0.29", "O 85 (In2Zn2) 3.38 -0.76 -0.28", "O 105 (In2GaZn) 3.41 -0.17 -0.21", "O 153 (In2Zn2) 3.52 -0.47 -0.36", "Zn 52 (4 O) 3.68 0.29 0.23", "Zn 55 (5 O) 3.71 -0.20 -0.05", "Zn 57 (5 O, was 4 O) 3.77 -0.41 -0.11", "In 12 (5 O) 3.78 0.18 -0.13", "O 147 (In2Zn2, was In2Zn) 3.80 -0.26 -0.09", "Ga 26 (5 O) 3.98 -0.08 -0.12"]}, "initial-state_shifts_in_r²SCAN_of_the_cell's_89_O": {"mean_change_from_the_perfect_film_of_the_12_within_4_Å_eV": -0.13, "greatest_eV": {"here": 0.83, "at_the_same_sites_in_the_perfect_film": 0.79}, "number_over_+0.8_eV": {"here": 1, "at_the_same_sites_in_the_perfect_film": 0}}, "mean_seconds_for_one_hole_on_16_vCPUs,_with_the_last_two_starting_from_r²SCAN's_orbitals": {"the start in PBEsol": 302, "r²SCAN": 548, "LAK": 762, "HSE06": 2928}, "run_times": ["r²SCAN ground state, with core levels and field gradients, in VASP, 2 runs (161 to 162 atoms): 750 to 1,687 s each on 16 vCPUs (AMD EPYC, Intel Xeon).", "single points with a core hole in r²SCAN, then LAK, then HSE06, in VASP, 2 runs (161 atoms): 4,030 to 5,055 s each on 16 vCPUs (AMD EPYC, Intel Xeon).", "LAK ground state, with core levels and field gradients, in VASP (161 atoms): 978 s on 16 vCPUs (AMD EPYC).", "HSE06 ground state, with core levels and field gradients, in VASP (161 atoms): 2,649 s on 16 vCPUs (Intel Xeon)."]}